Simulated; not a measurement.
{"formula": "MgZrIrCu", "space_group": "F-43m", "property": "Bader charges", "method": {"name": "r²SCAN, with Bader's analysis of the density", "program": "our DFT code", "known_error": "In our tests on over 100 crystals, our DFT code's and VASP's mean charges of an element differed by 0.01 e in the median, and by about 0.3 e at most, in perchlorates, where our DFT code's match a calculation with all the electrons."}, "notes": ["A Bader charge is not an oxidation state: in a salt it's usually smaller, and in an alloy it also counts how the atoms share the space.", "Our own script averages the atoms' charges, and gives any maximum of the density on a bond between two like atoms of a non-metal or metalloid to those atoms.", "Electrons between the atoms, as in an electride, count as an atom's unless the density has a maximum there.", "The values leave out spin–orbit coupling."], "values": {"mean_charges_e": {"Mg": 1.59, "Zr": 1.63, "Ir": -2.44, "Cu": -0.78}, "mean_basin_volumes_Å3": {"Mg": 5.3, "Zr": 13.4, "Ir": 28.9, "Cu": 17.5}}, "structure": {"cell": {"a": 6.386}, "sites": [["Mg", "4a", 0, 0, 0], ["Zr", "4b", 0.5, 0.5, 0.5], ["Ir", "4c", 0.25, 0.25, 0.25], ["Cu", "4d", 0.75, 0.75, 0.75]], "relaxed_in": "r²SCAN", "starting_structure": "a calculated one from the Alexandria database"}, "ground_state": {"method": "r²SCAN", "program": "our DFT code", "energy_above_hull_meV_per_atom": 50, "magnetic_order": "none"}, "run_times": {"this_property": ["Our DFT code, r²SCAN single point with Bader charges (4 atoms, 15×15×15 k-mesh): 15 s on 4 vCPUs (AMD EPYC)."]}}